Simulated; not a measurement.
{"material": "RhGa on O-terminated diamond(111)", "family": "contacts to diamond", "design": {"semiconductor": "diamond", "face": "(111)", "contact": "RhGa", "termination": "O"}, "name": "RhGa on O-terminated diamond(111)", "semiconductor": "diamond", "semiconductor_face": "(111)", "contact": "RhGa", "contact_structure": "relaxed from COD 1540930", "contact_space_group": "Pm-3m", "spin": "none, so any magnetic order is left out", "terminating_element": "O", "segregated_element": null, "method": "Periodic cells of alternating semiconductor and contact, each with two interfaces and its own orientation of the contact, which takes the strain. The learned potential PET-MAD chose each cell's endings and arrangement. Our DFT code then relaxed all but the semiconductor's middle in r²SCAN (PAW, 480 eV). A barrier joins r²SCAN's Fermi level to the bulk's HSE06 band edges through the electrostatic potential in that middle, with spin–orbit coupling in the valence edge. It and the interface energy are means of the cell's two interfaces. The interface energy is against the bulk semiconductor and the strained contact, whose strain energy is the learned potential's, at the chemical potentials given, which are in the middle of any range that is left free, and against the pure element for any added atoms. That with no reservoir has each cell at the potentials that favour it least, of those that the two crystals allow. A relaxation has settled once its forces are under 0.12 eV/Å and the next step promises under 0.03 eV, or once they are under 0.35 eV/Å and two steps have gained under 0.03 eV.", "check_against_measurements": {"summary": "This method failed its comparison with measurements on such contacts. Against published hole barriers of 38 contacts on bare or terminated diamond, it was 0.62 eV off (root mean square), and 0.31 eV too high on average. The difference between two contacts or terminations was 0.66 eV off, which ties with the 0.67 eV of predicting none. Compounds and interface energies are unchecked. That comparison came before terminated faces were made to keep their order, and a rerun of most of those cases was no better. The calculated gap is 5.30 eV, against a measured 5.47 (as quoted by Baumann and Nemanich, Journal of Applied Physics 83, 2072, 1998). So these values are this method's, and aren't known to be a real contact's.", "properties": {}}, "notes": ["with one cell, the barrier is that of the arrangement found, and another search could give a different one", "the interface energy includes the added atoms' binding, against their own gas or crystal, so it can be negative", "every interface is clean and at 0 K; the search lets the outer 3 to 4 Å of each crystal mix, which for a reactive metal can take up most or all of the contact, as that may be only 11 Å thick", "the search is short and can miss the lowest arrangement, and the barriers have no image lowering or band bending", "the k-mesh is shifted to leave out the zone's centre, so states at a band's very edge aren't sampled; a negative barrier means that the Fermi level lies in the band, and its size is rough", "VASP supplied the band edges' small steps from the k-mesh to the true extrema, and the spin–orbit shift", "each face has one terminating atom for each of its outer atoms, and the search favoured arrangements that keep that layer on it under the contact"], "electron_barrier_eV": 4.3, "hole_barrier_eV": 1.0, "hse06_band_gap_eV": 5.3, "interface_energy_J_per_m2": -3.08, "interface_energy_with_no_reservoir_J_per_m2": -2.44, "values_are": "means over the cells", "cells_without_a_result": 0, "barrier_standard_error_eV": 0.52, "barrier_standard_error_is": "from the 0.52 eV by which such a contact's cells usually scatter", "chemical_potentials_against_the_elements_eV": {"C": 0.0, "Rh": -0.73, "Ga": -0.73}, "cells": [{"contact_face": "(100)", "contact_strains_percent": [2.7, -1.2], "area_angstrom2": 27.4, "formula": "C90Ga15O10Rh12", "electron_barrier_eV": 4.3, "hole_barrier_eV": 1.0, "interface_energy_J_per_m2": -3.08, "k_mesh": [6, 4, 1], "largest_force_eV_per_angstrom": 0.176, "relaxation_settled": true, "thickest_mixed_layer_angstrom": 0.0, "contact_atoms": 27, "contact_atoms_over_3.6_angstrom_from_the_semiconductors": 21, "structure_from_the_learned_potential": {"lattice_angstrom": [[0.0, 4.361, 0.0], [-6.294, -2.18, 0.0], [-2.517, 0.018, 34.975]], "species": ["Ga", "Ga", "Ga", "Rh", "Rh", "Rh", "Ga", "Ga", "Ga", "O", "O", "O", "O", "O", "C", "C", "C", "C", "C", "C", "C", "C", "C", "C", "C", "C", "C", "C", "C", "C", "C", "C", "C", "C", "C", "C", "C", "C", "C", "C", "C", "C", "C", "C", "C", "C", "C", "C", "C", "C", "C", "C", "C", "C", "C", "C", "C", "C", "C", "C", "C", "C", "C", "C", "C", "C", "C", "C", "C", "C", "C", "C", "C", "C", "C", "C", "C", "C", "C", "C", "C", "C", "C", "C", "C", "C", "C", "C", "C", "C", "C", "C", "C", "C", "C", "C", "C", "C", "C", "C", "C", "C", "C", "C", "O", "O", "O", "O", "O", "Ga", "Ga", "Ga", "Rh", "Rh", "Rh", "Ga", "Ga", "Ga", "Rh", "Rh", "Rh", "Ga", "Ga", "Ga", "Rh", "Rh", "Rh"], "cartesian_positions_angstrom": [[-1.965, -1.324, -14.433], [-4.06, 0.835, -14.407], [0.163, 0.844, -14.405], [-1.95, 0.858, -13.083], [0.135, 3.018, -13.061], [-4.034, -1.356, -13.048], [-2.827, -0.221, -11.07], [-5.046, 1.688, -11.034], [-0.966, 1.963, -11.047], [-2.473, 2.786, -9.892], [-1.277, 0.599, -9.866], [-3.802, 0.778, -9.882], [-6.26, 0.766, -9.842], [-5.044, -1.31, -9.862], [-1.262, 0.706, -8.478], [-5.035, -1.441, -8.498], [-2.5, 2.892, -8.492], [-3.779, 0.733, -8.483], [-6.29, 0.725, -8.457], [-3.768, -0.73, -7.972], [-0.003, 1.445, -7.956], [-5.034, 1.456, -7.96], [-2.514, 1.449, -7.959], [-1.256, 3.625, -7.942], [-3.772, -0.728, -6.426], [0.001, 1.447, -6.424], [-2.51, 1.451, -6.423], [-5.031, 1.459, -6.423], [-1.263, 3.629, -6.412], [-5.034, 0.002, -5.91], [-3.767, 2.177, -5.908], [-6.294, -2.185, -5.903], [-2.518, 0.001, -5.902], [-1.252, 2.175, -5.901], [-5.032, -0.001, -4.369], [-0.001, -0.001, -4.364], [-3.774, 2.182, -4.367], [-1.256, 2.178, -4.364], [-2.519, -0.007, -4.365], [-5.035, -1.454, -3.856], [-2.515, 2.901, -3.848], [-3.775, 0.726, -3.855], [0.004, 2.906, -3.853], [-1.261, 0.724, -3.853], [-5.036, -1.454, -2.313], [-2.518, 2.907, -2.313], [-3.777, 0.727, -2.313], [0.0, 2.907, -2.313], [-1.259, 0.727, -2.313], [-3.777, -0.727, -1.799], [-1.259, 3.634, -1.799], [-2.518, 1.454, -1.799], [-5.036, 1.454, -1.799], [0.0, 1.454, -1.799], [-3.777, -0.727, -0.257], [-1.259, 3.634, -0.257], [-2.518, 1.454, -0.257], [-5.036, 1.454, -0.257], [0.0, 1.454, -0.257], [-2.518, 0.0, 0.257], [0.0, 4.361, 0.257], [-1.259, 2.18, 0.257], [-3.777, 2.18, 0.257], [-5.036, 0.0, 0.257], [-2.518, 0.0, 1.799], [0.0, 4.361, 1.799], [-1.259, 2.18, 1.799], [-3.777, 2.18, 1.799], [-5.036, 0.0, 1.799], [-1.259, 0.727, 2.313], [-5.036, -1.454, 2.313], [0.0, 2.907, 2.313], [-2.518, 2.907, 2.313], [-3.777, 0.727, 2.313], [-1.262, 0.729, 3.849], [-5.036, -1.453, 3.855], [-0.004, 2.906, 3.852], [-2.518, 2.91, 3.852], [-3.778, 0.724, 3.854], [-5.038, 1.451, 4.368], [-1.259, 3.64, 4.364], [-2.52, 1.456, 4.365], [-6.297, -0.729, 4.365], [-3.777, -0.73, 4.37], [-1.261, 3.638, 5.9], [-0.002, 1.455, 5.905], [-2.524, 1.459, 5.902], [-3.778, -0.727, 5.91], [-5.038, 1.452, 5.91], [-1.262, 2.185, 6.415], [-2.519, 0.007, 6.418], [-3.782, 2.179, 6.429], [-6.295, 2.183, 6.425], [-5.038, -0.004, 6.434], [-1.263, 2.186, 7.941], [-2.523, 0.007, 7.947], [-6.296, 2.181, 7.966], [-3.774, 2.176, 7.972], [-5.04, -0.011, 7.98], [-2.513, 2.918, 8.456], [-0.01, 2.91, 8.48], [-3.784, 0.71, 8.488], [-1.264, 0.746, 8.481], [-5.028, -1.472, 8.501], [-1.27, 0.881, 9.842], [-2.496, 2.955, 9.844], [-0.032, 2.957, 9.882], [-3.8, 0.608, 9.882], [-5.007, -1.571, 9.908], [-1.275, 3.883, 11.023], [-5.346, -0.205, 11.08], [-3.494, 1.982, 11.053], [-6.556, -1.346, 13.047], [-2.386, 3.033, 13.058], [-4.472, 0.871, 13.09], [-2.355, 0.859, 14.41], [-6.581, 0.846, 14.41], [-4.484, 3.05, 14.437], [-2.375, 3.044, 16.016], [-6.576, -1.318, 16.022], [-4.476, 0.865, 16.02], [-2.38, 0.865, 17.488], [-6.572, 0.864, 17.488], [-4.473, 3.047, 17.488], [-2.376, 3.048, 18.957], [-6.577, -1.314, 18.953], [-4.476, 0.869, 18.958]]}, "structure_relaxed_in_r2scan": {"lattice_angstrom": [[0.0, 4.361, 0.0], [-6.294, -2.18, 0.0], [-2.524, 0.022, 35.003]], "species": ["Ga", "Ga", "Ga", "Rh", "Rh", "Rh", "Ga", "Ga", "Ga", "O", "O", "O", "O", "O", "C", "C", "C", "C", "C", "C", "C", "C", "C", "C", "C", "C", "C", "C", "C", "C", "C", "C", "C", "C", "C", "C", "C", "C", "C", "C", "C", "C", "C", "C", "C", "C", "C", "C", "C", "C", "C", "C", "C", "C", "C", "C", "C", "C", "C", "C", "C", "C", "C", "C", "C", "C", "C", "C", "C", "C", "C", "C", "C", "C", "C", "C", "C", "C", "C", "C", "C", "C", "C", "C", "C", "C", "C", "C", "C", "C", "C", "C", "C", "C", "C", "C", "C", "C", "C", "C", "C", "C", "C", "C", "O", "O", "O", "O", "O", "Ga", "Ga", "Ga", "Rh", "Rh", "Rh", "Ga", "Ga", "Ga", "Rh", "Rh", "Rh", "Ga", "Ga", "Ga", "Rh", "Rh", "Rh"], "cartesian_positions_angstrom": [[-1.958, -1.334, -14.443], [-4.055, 0.827, -14.416], [0.166, 0.831, -14.403], [-1.951, 0.848, -13.102], [0.143, 3.01, -13.086], [-4.029, -1.362, -13.058], [-2.82, -0.202, -11.083], [-5.056, 1.684, -11.045], [-0.999, 1.981, -11.072], [-2.487, 2.802, -9.899], [-1.279, 0.611, -9.869], [-3.802, 0.786, -9.888], [-6.272, 0.764, -9.853], [-5.046, -1.313, -9.862], [-1.255, 0.71, -8.487], [-5.031, -1.439, -8.504], [-2.502, 2.895, -8.501], [-3.776, 0.735, -8.496], [-6.284, 0.732, -8.475], [-3.778, -0.724, -7.98], [-0.008, 1.456, -7.963], [-5.036, 1.457, -7.966], [-2.52, 1.454, -7.966], [-1.262, 3.629, -7.952], [-3.773, -0.724, -6.433], [-0.004, 1.452, -6.425], [-2.521, 1.453, -6.427], [-5.035, 1.457, -6.428], [-1.263, 3.635, -6.418], [-5.037, 0.0, -5.915], [-3.78, 2.184, -5.913], [-6.296, -2.182, -5.907], [-2.523, 0.002, -5.907], [-1.264, 2.18, -5.908], [-5.035, -0.0, -4.371], [-0.003, 0.003, -4.367], [-3.781, 2.182, -4.37], [-1.259, 2.177, -4.368], [-2.518, -0.001, -4.368], [-5.038, -1.453, -3.853], [-2.52, 2.905, -3.856], [-3.776, 0.727, -3.855], [-0.001, 2.908, -3.857], [-1.263, 0.726, -3.851], [-5.036, -1.454, -2.313], [-2.518, 2.907, -2.313], [-3.777, 0.727, -2.313], [0.0, 2.907, -2.313], [-1.259, 0.727, -2.313], [-3.777, -0.727, -1.799], [-1.259, 3.634, -1.799], [-2.518, 1.454, -1.799], [-5.036, 1.454, -1.799], [0.0, 1.454, -1.799], [-3.777, -0.727, -0.257], [-1.259, 3.634, -0.257], [-2.518, 1.454, -0.257], [-5.036, 1.454, -0.257], [0.0, 1.454, -0.257], [-2.518, 0.0, 0.257], [0.0, 4.361, 0.257], [-1.259, 2.18, 0.257], [-3.777, 2.18, 0.257], [-5.036, 0.0, 0.257], [-2.518, 0.0, 1.799], [0.0, 4.361, 1.799], [-1.259, 2.18, 1.799], [-3.777, 2.18, 1.799], [-5.036, 0.0, 1.799], [-1.259, 0.727, 2.313], [-5.036, -1.454, 2.313], [0.0, 2.907, 2.313], [-2.518, 2.907, 2.313], [-3.777, 0.727, 2.313], [-1.26, 0.729, 3.854], [-5.033, -1.454, 3.856], [0.001, 2.907, 3.854], [-2.514, 2.91, 3.855], [-3.778, 0.726, 3.855], [-5.036, 1.452, 4.371], [-1.255, 3.637, 4.37], [-2.52, 1.456, 4.369], [-6.292, -0.728, 4.369], [-3.775, -0.727, 4.372], [-1.256, 3.636, 5.907], [0.003, 1.453, 5.91], [-2.517, 1.456, 5.909], [-3.776, -0.727, 5.915], [-5.034, 1.452, 5.914], [-1.256, 2.184, 6.419], [-2.517, 0.002, 6.423], [-3.779, 2.177, 6.432], [-6.293, 2.182, 6.429], [-5.039, -0.003, 6.435], [-1.258, 2.186, 7.946], [-2.516, 0.003, 7.956], [-6.292, 2.181, 7.969], [-3.774, 2.176, 7.975], [-5.037, -0.006, 7.986], [-2.522, 2.911, 8.471], [-0.016, 2.915, 8.492], [-3.786, 0.714, 8.499], [-1.269, 0.744, 8.494], [-5.035, -1.47, 8.511], [-1.257, 0.872, 9.848], [-2.497, 2.943, 9.848], [-0.032, 2.96, 9.885], [-3.794, 0.615, 9.886], [-5.003, -1.564, 9.911], [-1.278, 3.874, 11.039], [-5.331, -0.192, 11.082], [-3.511, 1.991, 11.077], [-6.553, -1.342, 13.054], [-2.379, 3.034, 13.084], [-4.474, 0.869, 13.105], [-2.356, 0.854, 14.402], [-6.579, 0.848, 14.414], [-4.482, 3.048, 14.441], [-2.376, 3.045, 16.026], [-6.578, -1.316, 16.028], [-4.475, 0.864, 16.03], [-2.379, 0.862, 17.501], [-6.575, 0.864, 17.501], [-4.473, 3.044, 17.501], [-2.375, 3.044, 18.974], [-6.578, -1.317, 18.973], [-4.475, 0.864, 18.973]]}}], "notes_on_the_results": {"notes": ["the search could add or remove atoms at the chemical potentials given, as if from a reservoir, and the interface energy includes what that gained; had the two crystals been their only source, with pure elements left over, the same cells would give −2.44 J/m², or less if those elements reacted in turn"]}, "run_times": ["structure search with the learned potential PET-MAD, 2 runs (127 to 174 atoms): 660 to 1,058 s each on 16 vCPUs (AMD EPYC, Intel Xeon).", "r²SCAN relaxation in our DFT code (127 atoms): 126 s on 16 vCPUs (Intel Xeon).", "r²SCAN single point in our DFT code (127 atoms): 294 s on 16 vCPUs (Intel Xeon)."]}